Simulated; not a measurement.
{"material": "amorphous Zn₄₆In₃₁Zr₂₃ oxide", "nominal_atomic_percent": {"In": 13.0, "O": 58.07, "Zn": 19.29, "Zr": 9.64}, "how_its_cells_were_made": "The learned potential PET-MAD-S 1.6 cooled 6 melts of about 102 atoms (starting temperature 3300 to 3900 K) at 72 to 86 K/ps, with its pressure corrected to DFT's, to 45% of their starting temperature, and then to 300 K in a few ps. VASP, in r²SCAN+rVV10 without spin, then relaxed each glass's atoms and volume at 0 K. Springs kept the hot anions from pairing. So fast a quench leaves more disorder than a real glass has, and the composition may really crystallise or unmix.", "cell": "Number 4 of 6. One cell's values scatter about the glass's.", "atoms_in_the_cell": {"In": 12, "O": 57, "Zn": 19, "Zr": 10}, "structure": {"method": "A learned potential's quench, last relaxed in r²SCAN+rVV10 by our DFT code.", "cubic_cell_side_angstrom": 10.768, "positions_angstrom": {"In": [[10.22, 2.91, 3.48], [6.7, 7.58, 8.27], [2.98, 4.66, 0.16], [3.86, 6.14, 7.15], [1.64, 10.02, 9.88], [9.08, 2.95, 0.37], [1.0, 6.26, 8.8], [6.47, 4.79, 5.66], [9.22, 0.03, 1.86], [3.83, 7.63, 3.81], [6.79, 0.61, 6.93], [7.04, 10.13, 10.24]], "O": [[7.55, 7.31, 3.92], [8.51, 1.57, 3.49], [10.4, 9.76, 6.29], [3.52, 3.5, 1.95], [6.45, 4.11, 3.61], [4.92, 8.17, 1.96], [7.45, 9.55, 1.54], [5.75, 9.31, 7.08], [7.99, 10.43, 8.38], [8.6, 4.84, 5.14], [2.95, 0.59, 2.49], [4.78, 5.73, 0.83], [6.01, 5.74, 9.01], [1.92, 6.21, 1.28], [0.36, 9.97, 1.04], [10.68, 10.44, 8.92], [4.8, 4.27, 6.98], [2.59, 10.39, 5.56], [9.45, 4.3, 2.02], [8.31, 8.16, 9.6], [0.9, 4.44, 3.73], [7.73, 6.29, 1.3], [3.24, 6.55, 9.22], [1.89, 8.35, 3.51], [0.34, 3.31, 6.4], [5.69, 8.48, 9.9], [0.82, 7.97, 7.53], [9.88, 5.53, 7.83], [5.83, 6.73, 6.29], [5.54, 1.46, 5.39], [10.74, 7.02, 5.05], [9.72, 2.84, 9.13], [5.51, 1.68, 8.2], [1.32, 4.39, 9.76], [5.31, 0.33, 0.18], [8.27, 7.95, 6.82], [3.98, 5.59, 4.04], [0.34, 1.32, 4.48], [8.46, 0.91, 0.1], [5.01, 9.37, 4.3], [7.3, 3.76, 7.34], [8.77, 1.61, 6.58], [2.68, 8.76, 0.45], [3.26, 9.95, 8.65], [0.09, 7.72, 10.03], [3.11, 2.4, 4.78], [10.52, 1.9, 1.62], [10.16, 7.17, 2.03], [2.49, 1.08, 10.66], [9.81, 9.7, 3.55], [3.14, 7.77, 5.97], [4.3, 3.14, 10.13], [7.2, 3.62, 10.45], [7.57, 10.26, 5.21], [2.63, 1.98, 7.54], [1.98, 5.28, 7.06], [5.36, 1.16, 2.72]], "Zn": [[6.69, 2.09, 3.8], [1.32, 0.86, 1.59], [1.64, 3.5, 8.08], [0.82, 5.14, 5.55], [4.99, 4.82, 2.54], [0.34, 5.4, 2.09], [9.46, 7.83, 3.73], [2.79, 3.99, 3.74], [9.18, 7.24, 0.29], [9.23, 6.39, 6.19], [8.07, 5.27, 3.11], [1.54, 1.67, 5.92], [4.21, 2.53, 6.48], [6.62, 5.44, 0.08], [9.31, 0.99, 8.96], [6.85, 7.77, 2.1], [3.8, 9.42, 6.95], [3.76, 1.03, 8.9], [5.58, 10.09, 2.04]], "Zr": [[4.1, 1.67, 1.01], [9.33, 3.6, 7.32], [5.91, 3.62, 8.86], [3.9, 0.57, 4.26], [6.64, 8.55, 5.35], [1.14, 8.16, 1.65], [1.21, 8.62, 5.63], [4.2, 7.58, 10.74], [9.46, 0.31, 5.11], [9.8, 8.8, 8.23]]}}, "density": {"method": "The volume that VASP's r²SCAN+rVV10 gave after the learned potential's quench.", "known_error": "It was 4% from the measured density (root mean square) in 45 oxide glasses and dense films.", "g_per_cm3": 5.91}, "thermal_conductivity": {"method": "Calculated by the harmonic theory of Allen and Feldman, in r²SCAN+rVV10 without spin, by our plane-wave PAW DFT code. That relaxed the cell's atoms again at its volume, to 0.003 eV/Å, and found its force constants by perturbation theory, at 500 eV and Γ. They were interpolated to 4×4×4 wavevectors, with the long-ranged forces of the Born charges. A mode's diffusivity sums its couplings to the others by the heat flux, and we gave that sum's delta function a Gaussian's standard deviation of 1 meV, which is four spacings of the lower half of the modes. The modes have Bose–Einstein statistics, and the structure is frozen at every temperature. Anharmonicity, the long free paths of sound waves, any electrons' heat and a film's interfaces are left out.", "known_error": "It usually reads low, and it failed its check on films. For about 55 bulk oxide glasses at room temperature, it gave a median 0.8 of the measured value, and 0.65 to 1.1 for eight in ten. About a quarter of those were measured as diffusivities, which we multiplied by our own heat capacities. For 19 oxide and nitride films the median was 0.8 too, but that range was 0.5 to 1.6, and it predicted the changes between one laboratory's films no better than assuming none. In–Zn and In–Ga–Zn oxides read 0.45 to 0.75, and no oxide of Hf or Zr could be checked. Other temperatures are nearly unchecked, and the cold values can be much lower still, as Si₃N₄'s was at 100 K.", "at_300_k_w_per_m_k": 0.86, "along_x_y_and_z_at_300_k_w_per_m_k": [0.87, 0.827, 0.884], "by_temperature_w_per_m_k": {"100 K": 0.477, "150 K": 0.633, "200 K": 0.739, "250 K": 0.811, "300 K": 0.86, "400 K": 0.919, "500 K": 0.95, "600 K": 0.969}}, "dielectric_response": {"method": "Perturbation theory in r²SCAN+rVV10 by our DFT code, on a shifted 2×2×2 mesh, with the ions' part from the harmonic modes at Γ. One soft mode can dominate that part in a cell.", "known_error": "These weren't themselves checked against measurements. In 356 oxide cells both constants were a median 2% above those of a method in VASP, whose static constant erred by about 25% against measured oxides. That one was 1.6 to 1.8 times too high for five of nine films with much La or Zr, and only 0.4 to 0.6 of the four highest measured constants, those of Nb₂O₅, SrTa₂O₆, LaLuO₃ and a bismuth borate.", "electronic_dielectric_constant": 4.34, "static_dielectric_constant": 16.5, "mean_born_charges_e": {"In": 3.32, "O": -2.29, "Zn": 2.11, "Zr": 5.07}}, "run_times": ["r²SCAN+rVV10 relaxation, perturbation theory with a field and Allen–Feldman sums in our DFT code (98 atoms): 554 s on 16 vCPUs (AMD EPYC)."]}